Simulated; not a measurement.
{"series": "Adatoms on Al(111)", "what_changes": "the adatom", "about": "These values are gathered from the members' own records, and the series may have further members that aren't given here. A pair of members is compared in the methods that have both. The methods disagree on it if two put it in opposite orders, each by more than any stated margin, and it's otherwise too close to tell if one is within that margin. Signs are counted likewise. A percentage is null where the mean size is within the margin. Agreement between methods doesn't show that they're right.", "quantities": [{"quantity": "barrier for hopping, in the easiest direction, in eV", "methods_and_checks": ["Plane-wave PAW in the DFT code. Sites and paths were searched on a learned potential that was corrected to each member's first method, and were converged in every semilocal one, while any hybrid's values are single points. A barrier for hopping is the highest saddle on the lowest route that was found from the adatom's lowest site to a copy of it, less that site's energy. On flat faces, mostly of metals, r²SCAN+rVV10's barriers have a median error of 26% against 87 measurements, which misses our mark of 20%."], "members": [{"member": "H", "r²SCAN+rVV10": 0.147, "PBEsol": 0.16, "RPBE": 0.143}, {"member": "C", "r²SCAN+rVV10": 0.622, "PBEsol": 0.597, "RPBE": 0.551}, {"member": "N", "r²SCAN+rVV10": 0.816, "PBEsol": 0.733, "RPBE": 0.79}, {"member": "O", "r²SCAN+rVV10": 0.89, "PBEsol": 0.796, "RPBE": 0.727}, {"member": "F", "r²SCAN+rVV10": 0.234, "PBEsol": 0.182, "RPBE": 0.295}, {"member": "Na", "r²SCAN+rVV10": 0.011, "PBEsol": 0.01, "RPBE": 0.011}, {"member": "Mg", "r²SCAN+rVV10": 0.032, "PBEsol": 0.025, "RPBE": 0.027}, {"member": "Al", "r²SCAN+rVV10": 0.049, "PBEsol": 0.038, "RPBE": 0.038}, {"member": "Si", "r²SCAN+rVV10": 0.056, "PBEsol": 0.035, "RPBE": 0.055}, {"member": "P", "r²SCAN+rVV10": 0.379, "PBEsol": 0.336, "RPBE": 0.374}, {"member": "S", "r²SCAN+rVV10": 0.52, "PBEsol": 0.479, "RPBE": 0.461}, {"member": "Cl", "r²SCAN+rVV10": 0.17, "PBEsol": 0.1, "RPBE": 0.212}, {"member": "Ti", "r²SCAN+rVV10": 0.139, "PBEsol": 0.14, "RPBE": 0.151}, {"member": "V", "r²SCAN+rVV10": 0.053, "PBEsol": 0.11, "RPBE": 0.082}, {"member": "Cr", "r²SCAN+rVV10": 0.028, "PBEsol": 0.021, "RPBE": 0.016}, {"member": "Mn", "r²SCAN+rVV10": 0.037, "PBEsol": 0.043, "RPBE": 0.034}, {"member": "Co", "note": "Its own record lists a doubt, and the adatom is only metastable on the surface. A rearranged structure has an adsorption energy of -4.75 eV in r²SCAN+rVV10.", "r²SCAN+rVV10": 0.118, "PBEsol": 0.208, "RPBE": 0.163}, {"member": "Ni", "r²SCAN+rVV10": 0.063, "PBEsol": 0.1, "RPBE": 0.066}, {"member": "Cu", "r²SCAN+rVV10": 0.037, "PBEsol": 0.025, "RPBE": 0.043}, {"member": "Zn", "r²SCAN+rVV10": 0.063, "PBEsol": 0.054, "RPBE": 0.049}, {"member": "Ga", "r²SCAN+rVV10": 0.058, "PBEsol": 0.047, "RPBE": 0.044}, {"member": "Ge", "note": "Its own record lists a doubt.", "r²SCAN+rVV10": 0.052, "PBEsol": 0.037, "RPBE": 0.05}, {"member": "Y", "r²SCAN+rVV10": 0.149, "PBEsol": 0.152, "RPBE": 0.124}, {"member": "Zr", "r²SCAN+rVV10": 0.112, "PBEsol": 0.14, "RPBE": 0.089}, {"member": "Nb", "note": "Its own record lists a doubt.", "r²SCAN+rVV10": 0.149, "PBEsol": 0.113, "RPBE": 0.143}, {"member": "Mo", "note": "Its own record lists a doubt.", "r²SCAN+rVV10": 0.107, "PBEsol": 0.196, "RPBE": 0.224}, {"member": "Rh", "r²SCAN+rVV10": 0.127, "PBEsol": 0.178, "RPBE": 0.125}, {"member": "Pd", "r²SCAN+rVV10": 0.057, "PBEsol": 0.036, "RPBE": 0.069}, {"member": "Ag", "r²SCAN+rVV10": 0.076, "PBEsol": 0.067, "RPBE": 0.075}, {"member": "In", "r²SCAN+rVV10": 0.036, "PBEsol": 0.031, "RPBE": 0.029}, {"member": "Sb", "r²SCAN+rVV10": 0.214, "PBEsol": 0.197, "RPBE": 0.219}, {"member": "Hf", "r²SCAN+rVV10": 0.111, "PBEsol": 0.099, "RPBE": 0.064}, {"member": "Ta", "note": "Its own record lists a doubt.", "r²SCAN+rVV10": 0.138, "PBEsol": 0.098, "RPBE": 0.164}, {"member": "W", "note": "Its own record lists a doubt.", "r²SCAN+rVV10": 0.21, "PBEsol": 0.198, "RPBE": 0.215}, {"member": "Re", "note": "Its own record lists a doubt, and the adatom is only metastable on the surface. A rearranged structure has an adsorption energy of -7.18 eV in r²SCAN+rVV10.", "r²SCAN+rVV10": 0.28, "PBEsol": 0.232, "RPBE": 0.256}, {"member": "Os", "note": "Its own record lists a doubt.", "r²SCAN+rVV10": 0.369, "PBEsol": 0.511, "RPBE": 0.512}, {"member": "Ir", "note": "Its own record lists a doubt, and the adatom is only metastable on the surface. A rearranged structure has an adsorption energy of -8.39 eV in r²SCAN+rVV10.", "r²SCAN+rVV10": 0.188, "PBEsol": 0.244, "RPBE": 0.186}, {"member": "Pt", "r²SCAN+rVV10": 0.097, "PBEsol": 0.067, "RPBE": 0.102}, {"member": "Au", "r²SCAN+rVV10": 0.134, "PBEsol": 0.101, "RPBE": 0.127}, {"member": "Pb", "r²SCAN+rVV10": 0.032, "PBEsol": 0.024, "RPBE": 0.034}, {"member": "Bi", "r²SCAN+rVV10": 0.175, "PBEsol": 0.163, "RPBE": 0.18}], "agreement": {"margin": 0.02, "all methods": {"on_each_member's_sign": {"agree": 39, "disagree": 0, "too_close_to_tell": 2}, "on_each_pair's_order": {"agree": 607, "disagree": 42, "too_close_to_tell": 171}}, "PBEsol against r²SCAN+rVV10": {"on_each_member's_sign": {"agree": 40, "disagree": 0, "too_close_to_tell": 1}, "on_each_pair's_order": {"agree": 629, "disagree": 32, "too_close_to_tell": 159}, "mean_difference": -0.00517, "mean_absolute_difference_as_percent_of_the_mean_size": 18.5, "mean_absolute_difference_in_changes_between_members_as_percent_of_their_mean_size": 25.8}, "RPBE against r²SCAN+rVV10": {"on_each_member's_sign": {"agree": 39, "disagree": 0, "too_close_to_tell": 2}, "on_each_pair's_order": {"agree": 665, "disagree": 12, "too_close_to_tell": 143}, "mean_difference": -0.00039, "mean_absolute_difference_as_percent_of_the_mean_size": 14.3, "mean_absolute_difference_in_changes_between_members_as_percent_of_their_mean_size": 23.0}}}, {"quantity": "adsorption energy, in eV", "methods_and_checks": ["Plane-wave PAW in the DFT code. Sites and paths were searched on a learned potential that was corrected to each member's first method, and were converged in every semilocal one, while any hybrid's values are single points. An adsorption energy is from the clean slab and the free atom, and is negative where the atom binds. Against 26 measured adsorption energies of metal atoms, nearly all on metals, r²SCAN+rVV10's median error is 26% (0.53 eV; always guessing the measured median gives 15%), and it binds too strongly in 21. That misses our mark of 10%."], "members": [{"member": "H", "r²SCAN+rVV10": -2.144, "PBEsol": -2.212, "RPBE": -2.018}, {"member": "B", "note": "Its own record lists a doubt, and the adatom is only metastable on the surface. A rearranged structure has an adsorption energy of -5.10 eV in r²SCAN+rVV10.", "r²SCAN+rVV10": -4.61, "PBEsol": -5.059, "RPBE": -4.377}, {"member": "C", "r²SCAN+rVV10": -6.594, "PBEsol": -7.128, "RPBE": -6.272}, {"member": "N", "r²SCAN+rVV10": -6.308, "PBEsol": -6.838, "RPBE": -6.065}, {"member": "O", "r²SCAN+rVV10": -7.483, "PBEsol": -7.831, "RPBE": -6.929}, {"member": "F", "r²SCAN+rVV10": -5.132, "PBEsol": -5.425, "RPBE": -4.95}, {"member": "Na", "r²SCAN+rVV10": -1.576, "PBEsol": -1.524, "RPBE": -1.278}, {"member": "Mg", "r²SCAN+rVV10": -1.232, "PBEsol": -1.203, "RPBE": -0.816}, {"member": "Al", "r²SCAN+rVV10": -2.866, "PBEsol": -2.974, "RPBE": -2.454}, {"member": "Si", "r²SCAN+rVV10": -4.12, "PBEsol": -4.356, "RPBE": -3.751}, {"member": "P", "r²SCAN+rVV10": -4.428, "PBEsol": -4.735, "RPBE": -4.088}, {"member": "S", "r²SCAN+rVV10": -5.212, "PBEsol": -5.433, "RPBE": -4.709}, {"member": "Cl", "r²SCAN+rVV10": -3.632, "PBEsol": -3.726, "RPBE": -3.319}, {"member": "Ti", "r²SCAN+rVV10": -2.951, "PBEsol": -3.709, "RPBE": -2.966}, {"member": "V", "r²SCAN+rVV10": -2.748, "PBEsol": -3.315, "RPBE": -2.686}, {"member": "Cr", "r²SCAN+rVV10": -2.025, "PBEsol": -2.277, "RPBE": -1.78}, {"member": "Mn", "r²SCAN+rVV10": -2.138, "PBEsol": -2.514, "RPBE": -1.849}, {"member": "Co", "note": "Its own record lists a doubt, and the adatom is only metastable on the surface. A rearranged structure has an adsorption energy of -4.75 eV in r²SCAN+rVV10.", "r²SCAN+rVV10": -3.165, "PBEsol": -4.297, "RPBE": -3.125}, {"member": "Ni", "r²SCAN+rVV10": -3.861, "PBEsol": -4.683, "RPBE": -3.658}, {"member": "Cu", "r²SCAN+rVV10": -3.078, "PBEsol": -3.156, "RPBE": -2.446}, {"member": "Zn", "r²SCAN+rVV10": -0.955, "PBEsol": -0.962, "RPBE": -0.42}, {"member": "Ga", "r²SCAN+rVV10": -2.68, "PBEsol": -2.796, "RPBE": -2.179}, {"member": "Ge", "note": "Its own record lists a doubt.", "r²SCAN+rVV10": -3.816, "PBEsol": -4.019, "RPBE": -3.32}, {"member": "Y", "r²SCAN+rVV10": -3.72, "PBEsol": -4.04, "RPBE": -3.247}, {"member": "Zr", "r²SCAN+rVV10": -3.976, "PBEsol": -4.856, "RPBE": -3.895}, {"member": "Nb", "note": "Its own record lists a doubt.", "r²SCAN+rVV10": -3.654, "PBEsol": -4.518, "RPBE": -3.599}, {"member": "Mo", "note": "Its own record lists a doubt.", "r²SCAN+rVV10": -2.589, "PBEsol": -3.653, "RPBE": -2.657}, {"member": "Rh", "r²SCAN+rVV10": -5.529, "PBEsol": -6.436, "RPBE": -5.196}, {"member": "Pd", "r²SCAN+rVV10": -4.587, "PBEsol": -4.673, "RPBE": -3.712}, {"member": "Ag", "r²SCAN+rVV10": -2.394, "PBEsol": -2.504, "RPBE": -1.758}, {"member": "In", "r²SCAN+rVV10": -2.408, "PBEsol": -2.51, "RPBE": -1.915}, {"member": "Sb", "r²SCAN+rVV10": -3.266, "PBEsol": -3.563, "RPBE": -2.844}, {"member": "Hf", "r²SCAN+rVV10": -4.074, "PBEsol": -4.624, "RPBE": -3.646}, {"member": "Ta", "note": "Its own record lists a doubt.", "r²SCAN+rVV10": -4.298, "PBEsol": -5.094, "RPBE": -4.019}, {"member": "W", "note": "Its own record lists a doubt.", "r²SCAN+rVV10": -3.652, "PBEsol": -4.684, "RPBE": -3.631}, {"member": "Re", "note": "Its own record lists a doubt, and the adatom is only metastable on the surface. A rearranged structure has an adsorption energy of -7.18 eV in r²SCAN+rVV10.", "r²SCAN+rVV10": -4.12, "PBEsol": -5.088, "RPBE": -3.848}, {"member": "Os", "note": "Its own record lists a doubt.", "r²SCAN+rVV10": -5.887, "PBEsol": -7.083, "RPBE": -5.733}, {"member": "Ir", "note": "Its own record lists a doubt, and the adatom is only metastable on the surface. A rearranged structure has an adsorption energy of -8.39 eV in r²SCAN+rVV10.", "r²SCAN+rVV10": -6.72, "PBEsol": -7.561, "RPBE": -6.231}, {"member": "Pt", "r²SCAN+rVV10": -6.418, "PBEsol": -6.728, "RPBE": -5.637}, {"member": "Au", "r²SCAN+rVV10": -3.699, "PBEsol": -3.773, "RPBE": -2.879}, {"member": "Pb", "r²SCAN+rVV10": -2.984, "PBEsol": -3.23, "RPBE": -2.551}, {"member": "Bi", "r²SCAN+rVV10": -2.852, "PBEsol": -3.237, "RPBE": -2.521}], "agreement": {"margin": 0.02, "all methods": {"on_each_member's_sign": {"agree": 42, "disagree": 0}, "on_each_pair's_order": {"agree": 786, "disagree": 61, "too_close_to_tell": 14}}, "PBEsol against r²SCAN+rVV10": {"on_each_member's_sign": {"agree": 42, "disagree": 0}, "on_each_pair's_order": {"agree": 797, "disagree": 49, "too_close_to_tell": 15}, "mean_difference": -0.439, "mean_absolute_difference_as_percent_of_the_mean_size": 11.7, "mean_absolute_difference_in_changes_between_members_as_percent_of_their_mean_size": 23.4}, "RPBE against r²SCAN+rVV10": {"on_each_member's_sign": {"agree": 42, "disagree": 0}, "on_each_pair's_order": {"agree": 810, "disagree": 41, "too_close_to_tell": 10}, "mean_difference": 0.348, "mean_absolute_difference_as_percent_of_the_mean_size": 9.3, "mean_absolute_difference_in_changes_between_members_as_percent_of_their_mean_size": 14.5}}}, {"quantity": "barrier for exchange with a surface atom, in eV", "methods_and_checks": ["Plane-wave PAW in the DFT code. Sites and paths were searched on a learned potential that was corrected to each member's first method, and were converged in every semilocal one, while any hybrid's values are single points. In an exchange the adatom takes a surface atom's place, and that atom becomes the adatom. On flat faces, mostly of metals, r²SCAN+rVV10's barriers have a median error of 26% against 87 measurements, which misses our mark of 20%."], "members": [{"member": "Co", "note": "Its own record lists a doubt, and the adatom is only metastable on the surface. A rearranged structure has an adsorption energy of -4.75 eV in r²SCAN+rVV10.", "RPBE": 0.131}, {"member": "Ni", "r²SCAN+rVV10": 0.347, "PBEsol": 0.199, "RPBE": 0.255}, {"member": "Cu", "r²SCAN+rVV10": 0.555, "PBEsol": 0.469, "RPBE": 0.468}, {"member": "Nb", "note": "Its own record lists a doubt.", "r²SCAN+rVV10": 0.693, "PBEsol": 0.479, "RPBE": 0.421}, {"member": "Mo", "note": "Its own record lists a doubt.", "r²SCAN+rVV10": 0.634, "PBEsol": 0.15, "RPBE": 0.136}, {"member": "Rh", "r²SCAN+rVV10": 0.398, "PBEsol": 0.214, "RPBE": 0.262}, {"member": "Ta", "note": "Its own record lists a doubt.", "r²SCAN+rVV10": 0.639, "PBEsol": 0.228, "RPBE": 0.462}, {"member": "W", "note": "Its own record lists a doubt.", "r²SCAN+rVV10": 0.225, "PBEsol": 0.114, "RPBE": 0.09}, {"member": "Re", "note": "Its own record lists a doubt, and the adatom is only metastable on the surface. A rearranged structure has an adsorption energy of -7.18 eV in r²SCAN+rVV10.", "r²SCAN+rVV10": 0.1, "PBEsol": 0.074, "RPBE": 0.09}, {"member": "Os", "note": "Its own record lists a doubt.", "r²SCAN+rVV10": 0.062, "PBEsol": 0.033, "RPBE": 0.012}, {"member": "Ir", "note": "Its own record lists a doubt, and the adatom is only metastable on the surface. A rearranged structure has an adsorption energy of -8.39 eV in r²SCAN+rVV10.", "r²SCAN+rVV10": 0.259, "PBEsol": 0.19, "RPBE": 0.226}, {"member": "Pt", "r²SCAN+rVV10": 0.547, "PBEsol": 0.427, "RPBE": 0.462}, {"member": "Au", "r²SCAN+rVV10": 0.622, "PBEsol": 0.549, "RPBE": 0.552}], "agreement": {"margin": 0.02, "all methods": {"on_each_member's_sign": {"agree": 11, "disagree": 0, "too_close_to_tell": 1}, "on_each_pair's_order": {"agree": 47, "disagree": 11, "too_close_to_tell": 8}}, "r²SCAN+rVV10 against RPBE": {"on_each_member's_sign": {"agree": 11, "disagree": 0, "too_close_to_tell": 1}, "on_each_pair's_order": {"agree": 49, "disagree": 9, "too_close_to_tell": 8}, "mean_difference": 0.137, "mean_absolute_difference_as_percent_of_the_mean_size": 47.9, "mean_absolute_difference_in_changes_between_members_as_percent_of_their_mean_size": 62.8}, "PBEsol against RPBE": {"on_each_member's_sign": {"agree": 11, "disagree": 0, "too_close_to_tell": 1}, "on_each_pair's_order": {"agree": 56, "disagree": 2, "too_close_to_tell": 8}, "mean_difference": -0.0258, "mean_absolute_difference_as_percent_of_the_mean_size": 15.9, "mean_absolute_difference_in_changes_between_members_as_percent_of_their_mean_size": 33.8}}}]}